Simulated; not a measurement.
{"formula": "LaBC", "space_group": "P2_12_12_1", "property": "Bader charges", "method": {"name": "r²SCAN, with Bader's analysis of the density", "program": "our DFT code", "known_error": "In our tests on over 100 crystals, our DFT code's and VASP's mean charges of an element differed by 0.01 e in the median, and by about 0.3 e at most, in perchlorates, where our DFT code's match a calculation with all the electrons."}, "notes": ["Sites are numbered by element in the order of the structure's list, and are given only where an element's atoms differ by 0.05 e or more.", "A Bader charge is not an oxidation state: in a salt it's usually smaller, and in an alloy it also counts how the atoms share the space.", "Our own script averages the atoms' charges, and gives any maximum of the density on a bond between two like atoms of a non-metal or metalloid to those atoms.", "Electrons between the atoms, as in an electride, count as an atom's unless the density has a maximum there."], "values": {"mean_charges_e": {"La": 1.55, "B": 0.88, "C": -2.43}, "charges_of_unlike_sites_e": {"La1": 1.48, "La2": 1.48, "La3": 1.63, "La4": 1.55, "La5": 1.6, "B1": 1.27, "B2": 0.16, "B3": 1.46, "B4": 0.2, "B5": 1.33, "C1": -2.52, "C2": -2.58, "C3": -2.27, "C4": -2.54, "C5": -2.23}, "mean_basin_volumes_Å3": {"La": 21.4, "B": 7.9, "C": 17.7}}, "structure": {"cell": {"a": 8.688, "b": 8.731, "c": 12.401}, "sites": [["La", "4a", 0.0527, 0.0967, 0.1425], ["La", "4a", 0.0606, 0.6956, 0.6299], ["La", "4a", 0.1575, 0.9934, 0.4216], ["La", "4a", 0.1634, 0.5933, 0.9038], ["La", "4a", 0.2446, 0.2905, 0.6756], ["B", "4a", 0.0191, 0.8862, 0.9616], ["B", "4a", 0.0594, 0.3003, 0.3207], ["B", "4a", 0.0965, 0.9676, 0.7441], ["B", "4a", 0.1182, 0.3956, 0.2142], ["B", "4a", 0.1839, 0.311, 0.9945], ["C", "4a", 0.0225, 0.3072, 0.4372], ["C", "4a", 0.0563, 0.8898, 0.8455], ["C", "4a", 0.1381, 0.9994, 0.6326], ["C", "4a", 0.1462, 0.3919, 0.0955], ["C", "4a", 0.2485, 0.2972, 0.8863]], "relaxed_in": "r²SCAN", "starting_structure": "a calculated one from the Materials Project"}, "ground_state": {"method": "r²SCAN", "program": "our DFT code", "energy_above_hull_meV_per_atom": 0, "magnetic_order": "none"}, "run_times": {"this_property": ["Our DFT code, r²SCAN single point with Bader charges (60 atoms, 96 k-points): 88 s on 16 vCPUs (AMD EPYC)."]}}